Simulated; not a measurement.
{"material": "amorphous SiO₂/largely crystalline HfO₂ with an oxide layer of 75% Sr and 25% Ba", "family": "dipole layers between amorphous silica and largely crystalline hafnia", "design": {"dopant": "Ba", "codopant": "Sr", "share": 75}, "added_cations_1e14_per_cm2": {"Ba": 1.81, "Sr": 5.44}, "method": "Learned potentials made this structure. NEP89 quenched the two films, and PET-MAD relaxed them, and then, with every mass set to 25 u, melted the middle of the stack at 5000 K, held it at 3200 K for 4.5 ps, cooled it to 1400 K in 9 ps and then to 100 K, and relaxed it. r²SCAN at 500 eV (PAW, Γ point, dipole correction) then relaxed it for up to 12 steps, towards 0.12 eV/Å. Atoms tagged 0 stayed where the potentials put them, and those tagged 2 moved as one body. The undoped stacks' and crystalline oxides' values were calculated beforehand in the DFT code, with the same PAW files. A threshold shift is the vacuum step of a blank, which is the same stack with a layer of HfO₂, less this stack's.", "check_against_measurements": "This method missed its check: for six elements, differences between mean shifts were 0.32 V off, where 0.25 was allowed and predicting no change gives 0.44. That supports a large change's direction, and not its size. The other quantities are unchecked. No measured shift was compared for Ba. Measured with Sr alone, in other stacks: the most negative of five caps of unknown dose (Kirsch et al., Applied Physics Letters, 2008), whose shifts were 0.25 to 0.6 V in size (Sivasubramani et al., VLSI Symposium 2007).", "limits": "There is no silicon channel, gate metal or fixed charge, and the layer was put at the interface by hand. The potentials have no explicit long-range electrostatics. PET-MAD's energies favour large dipoles more than r²SCAN's do, so it probably exaggerates differences between layers. The slab's free faces can set its gap. The melt's height is fixed by an assumed volume for each oxide, which the added thickness mostly repeats.", "note": "This is one small glass. Its step scatters from glass to glass by 0.6 to 1.2 V, depending on the layer, so only the mean of many is a prediction. A state's shares are as the DFT code divides it among the atoms, and another division would give other shares.", "zero_of_the_shifts": "The blank only adds HfO₂ to HfO₂, which should shift nothing, yet its vacuum step lies 0.26 ± 0.05 V from that of the stack with no layer, for an unknown cause. So the zero of these shifts is unsure by about that much, and those from the blank were mostly more negative than the measured ones.", "threshold_shift_of_all_cells_V": {"mean": -1.08, "standard_error": 0.088, "cells": 127, "mean_from_the_stack_with_no_layer": -0.823}, "r2SCAN": {"vacuum_step_hafnia_less_silica_eV": -0.131, "slab_gap_eV": 4.153, "highest_filled_state_shares": {"O": 0.95, "Si": 0.0, "Hf": 0.05, "Sr": 0.0, "Ba": 0.0}, "lowest_empty_state_shares": {"O": 0.65, "Si": 0.2, "Hf": 0.04, "Sr": 0.08, "Ba": 0.03}, "threshold_shift_V": -1.724, "largest_force_left_eV_per_angstrom": 0.102, "dopants": {"Ba": {"effective_coordination_number": 6.34, "oxygen_bond_angstrom": 2.766, "share_of_its_oxygens_on_Si": 0.54, "share_of_its_oxygens_on_Hf": 0.54}, "Sr": {"effective_coordination_number": 5.06, "oxygen_bond_angstrom": 2.521, "share_of_its_oxygens_on_Si": 0.68, "share_of_its_oxygens_on_Hf": 0.32}}, "Si_O_Si_bridges": 41, "oxygens_on_one_Si": 14, "O_O_bonds": 0}, "structure_from_the_learned_potentials": {"cell_angstrom": [10.5, 10.5, 29.0], "elements": "O O O O O O O O O O Si O O Si O Si O Si Si Si O O Si O Si Si O O O O O O O O O Si Si Si Si O O O O Si Si Si Si O O O O O O Si O Si Si Si O Si Si O O O Si O O O O O O O Hf O O Hf O O O Hf Hf O Hf O Hf Hf Hf Hf O Hf O O Hf O O O Hf Hf Hf O O O O O O O O O O O O Hf Hf O Hf Hf O O O Hf O O Hf O O O O O Hf O O O O O O Hf O O Hf O O O O Hf Sr O O Sr Sr Sr O O Sr Ba O O O Ba O Sr", "tags": "0000001010011001100101110011100000010111111100110101001010111010101111111112112222111122112121221122222111122212112212111111212121221221221122221111111111111111", "positions_angstrom": [[5.554, 1.892, 6.11], [6.562, 4.452, 5.602], [10.26, 9.547, 7.548], [0.335, 1.472, 8.666], [4.855, 10.169, 7.475], [3.696, 0.195, 5.134], [9.307, 1.839, 11.192], [0.95, 10.071, 5.221], [8.052, 10.02, 12.05], [6.982, 8.707, 7.576], [5.445, 3.518, 6.405], [0.06, 5.097, 12.616], [5.963, 8.941, 14.464], [2.313, 3.588, 6.038], [0.058, 5.784, 7.813], [3.421, 7.78, 9.507], [1.909, 3.326, 12.136], [0.138, 5.9, 6.199], [1.889, 1.726, 8.27], [4.069, 5.645, 11.675], [4.656, 7.613, 8.38], [2.063, 6.99, 8.998], [1.6, 4.691, 13.061], [7.963, 3.425, 9.264], [2.177, 0.62, 5.594], [10.296, 10.442, 8.876], [7.331, 3.982, 12.263], [0.076, 9.59, 10.144], [6.772, 1.786, 10.889], [8.821, 9.131, 5.517], [3.919, 3.954, 5.947], [5.776, 3.847, 7.994], [0.394, 7.495, 5.849], [2.238, 0.575, 7.203], [6.264, 9.827, 5.334], [7.129, 8.077, 15.324], [7.304, 8.705, 5.962], [4.406, 9.483, 14.957], [0.854, 5.935, 9.228], [1.527, 4.395, 14.619], [8.612, 0.591, 9.076], [6.637, 5.572, 10.131], [3.154, 9.237, 10.078], [2.464, 3.5, 10.576], [7.601, 5.665, 6.045], [6.919, 4.729, 8.798], [8.192, 1.932, 9.97], [2.817, 5.713, 12.72], [7.612, 5.646, 7.667], [3.904, 4.259, 10.807], [9.173, 5.46, 5.598], [8.248, 6.412, 11.998], [2.057, 3.175, 7.586], [10.387, 9.056, 6.005], [10.211, 6.423, 10.302], [5.102, 0.3, 5.991], [6.955, 5.449, 11.748], [5.566, 8.991, 8.34], [1.454, 4.546, 9.841], [9.934, 6.464, 11.948], [6.72, 2.475, 12.407], [7.103, 7.134, 5.508], [5.513, 5.771, 12.427], [1.957, 2.213, 5.172], [8.972, 0.755, 12.436], [1.336, 4.87, 5.688], [6.039, 9.325, 9.821], [7.938, 1.792, 13.34], [3.461, 9.502, 13.648], [10.267, 0.637, 13.395], [2.609, 2.084, 9.751], [3.978, 6.935, 10.777], [5.074, 2.841, 18.421], [7.049, 4.088, 18.713], [9.745, 1.216, 17.847], [1.311, 7.166, 22.333], [4.723, 6.873, 20.141], [7.959, 6.917, 19.972], [8.311, 5.8, 23.809], [10.061, 4.5, 23.438], [4.814, 1.916, 22.336], [4.814, 5.797, 23.806], [8.344, 7.883, 18.272], [1.275, 1.802, 20.125], [1.292, 2.375, 17.906], [6.971, 5.065, 16.57], [6.559, 9.749, 23.435], [6.564, 4.504, 23.436], [10.413, 8.07, 17.882], [6.798, 0.271, 19.77], [6.56, 8.277, 22.044], [4.693, 4.27, 19.792], [1.31, 1.915, 22.338], [8.602, 9.662, 19.405], [1.31, 8.606, 23.858], [8.309, 0.547, 23.813], [4.811, 8.032, 17.982], [10.235, 0.317, 19.718], [10.059, 9.751, 23.436], [3.062, 3.026, 22.052], [10.061, 3.027, 22.05], [8.308, 8.606, 23.856], [4.815, 3.357, 23.863], [3.512, 9.262, 19.021], [1.228, 9.587, 20.444], [5.837, 6.236, 17.889], [1.444, 6.819, 20.187], [4.808, 0.547, 23.808], [10.061, 8.276, 22.046], [3.061, 8.278, 22.046], [2.919, 6.905, 18.099], [8.311, 7.165, 22.331], [3.018, 5.558, 19.654], [6.669, 1.502, 18.15], [4.81, 7.165, 22.332], [3.062, 4.5, 23.438], [1.274, 2.048, 15.99], [1.312, 5.796, 23.807], [6.758, 8.427, 16.921], [6.338, 5.647, 19.797], [6.935, 6.464, 15.114], [0.026, 7.757, 12.585], [1.632, 8.365, 18.931], [5.309, 3.677, 16.607], [8.312, 3.358, 23.863], [8.455, 1.717, 20.157], [10.058, 5.748, 21.851], [10.267, 3.758, 18.183], [8.311, 1.914, 22.338], [4.904, 1.373, 20.146], [1.31, 3.354, 23.866], [3.054, 0.499, 21.852], [8.175, 3.385, 16.281], [3.061, 5.75, 21.852], [10.057, 0.498, 21.853], [2.951, 0.51, 19.729], [4.811, 8.605, 23.859], [6.558, 0.499, 21.852], [8.584, 2.807, 18.261], [6.081, 9.105, 19.151], [1.308, 0.546, 23.81], [6.563, 5.749, 21.848], [6.564, 3.028, 22.049], [3.06, 9.752, 23.436], [5.289, 10.157, 11.837], [3.348, 1.84, 18.143], [8.569, 6.118, 17.297], [8.289, 8.579, 10.191], [3.613, 2.598, 15.008], [0.587, 5.674, 17.06], [2.244, 4.241, 18.378], [1.38, 0.074, 18.23], [10.017, 2.941, 14.482], [7.081, 0.759, 15.656], [8.553, 8.818, 15.252], [4.635, 0.485, 15.513], [3.993, 8.518, 16.199], [0.41, 9.929, 15.706], [5.332, 2.181, 13.096], [1.581, 9.413, 11.965]]}, "structure_after_r2SCAN": {"cell_angstrom": [10.5, 10.5, 29.0], "elements": "O O O O O O O O O O Si O O Si O Si O Si Si Si O O Si O Si Si O O O O O O O O O Si Si Si Si O O O O Si Si Si Si O O O O O O Si O Si Si Si O Si Si O O O Si O O O O O O O Hf O O Hf O O O Hf Hf O Hf O Hf Hf Hf Hf O Hf O O Hf O O O Hf Hf Hf O O O O O O O O O O O O Hf Hf O Hf Hf O O O Hf O O Hf O O O O O Hf O O O O O O Hf O O Hf O O O O Hf Sr O O Sr Sr Sr O O Sr Ba O O O Ba O Sr", "tags": "0000001010011001100101110011100000010111111100110101001010111010101111111112112222111122112121221122222111122212112212111111212121221221221122221111111111111111", "positions_angstrom": [[5.554, 1.892, 6.11], [6.562, 4.452, 5.602], [10.26, 9.547, 7.548], [0.335, 1.472, 8.666], [4.855, 10.169, 7.475], [3.696, 0.195, 5.134], [9.284, 1.724, 11.079], [0.95, 10.071, 5.221], [7.964, 9.843, 11.881], [6.982, 8.707, 7.576], [5.445, 3.518, 6.405], [0.088, 4.954, 12.557], [5.857, 8.325, 14.165], [2.313, 3.588, 6.038], [0.058, 5.784, 7.813], [3.413, 7.752, 9.491], [1.945, 3.192, 12.067], [0.138, 5.9, 6.199], [1.889, 1.726, 8.27], [4.046, 5.611, 11.673], [4.656, 7.613, 8.38], [2.072, 6.946, 8.972], [1.602, 4.512, 13.038], [7.984, 3.426, 9.21], [2.177, 0.62, 5.594], [10.296, 10.442, 8.876], [7.217, 3.842, 12.21], [-0.001, 9.553, 10.133], [6.754, 1.719, 10.708], [8.821, 9.131, 5.517], [3.919, 3.954, 5.947], [5.776, 3.847, 7.994], [0.394, 7.495, 5.849], [2.238, 0.575, 7.203], [6.264, 9.827, 5.334], [7.027, 7.43, 14.991], [7.304, 8.705, 5.962], [4.372, 8.969, 14.73], [0.86, 5.903, 9.23], [1.485, 4.084, 14.557], [8.614, 0.577, 8.946], [6.672, 5.562, 10.136], [3.138, 9.224, 10.013], [2.492, 3.466, 10.532], [7.601, 5.665, 6.045], [6.919, 4.729, 8.798], [8.179, 1.896, 9.852], [2.813, 5.564, 12.742], [7.612, 5.646, 7.667], [3.911, 4.256, 10.748], [9.173, 5.46, 5.598], [8.279, 6.266, 12.018], [2.057, 3.175, 7.586], [10.387, 9.056, 6.005], [10.251, 6.416, 10.332], [5.102, 0.3, 5.991], [6.948, 5.353, 11.764], [5.566, 8.991, 8.34], [1.448, 4.504, 9.825], [9.958, 6.354, 11.986], [6.659, 2.307, 12.253], [7.103, 7.134, 5.508], [5.5, 5.739, 12.379], [1.957, 2.213, 5.172], [8.902, 0.57, 12.238], [1.336, 4.87, 5.688], [6.058, 9.28, 9.808], [7.872, 1.588, 13.152], [3.379, 9.142, 13.465], [10.183, 0.341, 13.188], [2.65, 2.054, 9.712], [3.902, 6.933, 10.811], [5.021, 2.114, 18.07], [6.991, 3.376, 18.369], [9.675, 0.506, 17.461], [1.222, 6.394, 21.963], [4.639, 6.14, 19.778], [7.892, 6.176, 19.628], [8.221, 5.028, 23.439], [9.972, 3.729, 23.068], [4.724, 1.145, 21.966], [4.724, 5.026, 23.435], [8.25, 7.166, 17.942], [1.184, 1.059, 19.76], [1.226, 1.668, 17.562], [6.913, 4.388, 16.235], [6.47, 8.978, 23.065], [6.474, 3.732, 23.066], [10.318, 7.407, 17.532], [6.721, -0.455, 19.406], [6.47, 7.505, 21.673], [4.628, 3.544, 19.426], [1.221, 1.143, 21.967], [8.509, 8.95, 19.027], [1.22, 7.834, 23.488], [8.22, -0.224, 23.443], [4.742, 7.337, 17.663], [10.153, -0.423, 19.347], [9.97, 8.98, 23.066], [2.972, 2.255, 21.682], [9.972, 2.255, 21.68], [8.218, 7.835, 23.485], [4.725, 2.585, 23.492], [3.437, 8.545, 18.703], [1.134, 8.85, 20.073], [5.813, 5.564, 17.551], [1.361, 6.085, 19.801], [4.718, -0.224, 23.438], [9.972, 7.505, 21.676], [2.972, 7.506, 21.676], [2.868, 6.191, 17.736], [8.221, 6.393, 21.961], [2.953, 4.838, 19.303], [6.61, 0.782, 17.788], [4.721, 6.394, 21.961], [2.973, 3.729, 23.068], [1.261, 1.449, 15.634], [1.222, 5.024, 23.436], [6.679, 7.756, 16.585], [6.262, 4.915, 19.445], [6.857, 5.813, 14.776], [0.085, 7.598, 12.703], [1.563, 7.655, 18.565], [5.236, 3.039, 16.301], [8.222, 2.586, 23.493], [8.38, 0.975, 19.793], [9.969, 4.976, 21.48], [10.2, 3.041, 17.84], [8.222, 1.143, 21.968], [4.828, 0.64, 19.779], [1.221, 2.583, 23.496], [2.964, -0.273, 21.482], [8.106, 2.706, 15.969], [2.972, 4.978, 21.482], [9.967, -0.273, 21.483], [2.881, -0.203, 19.365], [4.721, 7.834, 23.489], [6.469, -0.272, 21.482], [8.52, 2.096, 17.932], [6.012, 8.359, 18.843], [1.218, -0.225, 23.44], [6.473, 4.978, 21.478], [6.474, 2.256, 21.679], [2.97, 8.981, 23.066], [5.208, 9.984, 11.796], [3.278, 1.14, 17.791], [8.515, 5.42, 16.944], [8.27, 8.413, 10.045], [3.573, 2.028, 14.77], [0.544, 5.013, 16.829], [2.172, 3.521, 18.051], [1.319, -0.642, 17.854], [10.029, 2.531, 14.335], [7.189, 0.106, 15.302], [8.447, 8.163, 14.873], [4.746, -0.044, 15.244], [3.899, 7.995, 15.931], [0.316, 9.187, 15.314], [5.256, 1.918, 12.867], [1.536, 9.304, 11.885]]}, "run_times": ["melt and quench of 2 cells with the learned potential PET-MAD, 64 runs (160 atoms): 2,636 to 7,212 s each on 4 vCPUs (AMD EPYC, Intel Xeon).", "r²SCAN relaxation, 127 runs (160 atoms): 93 to 1,221 s each on 16 vCPUs (AMD EPYC, Intel Xeon).", "HSE06 single point, 4 runs (160 atoms): 686 to 1,504 s each on 16 vCPUs (AMD EPYC, Intel Xeon)."]}